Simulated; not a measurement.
{"formula": "CsRuInH6", "space_group": "P312", "property": "Bader charges", "method": {"name": "r²SCAN, with Bader's analysis of the density", "program": "our DFT code", "known_error": "In our tests on over 100 crystals, our DFT code's and VASP's mean charges of an element differed by 0.01 e in the median, and by about 0.3 e at most, in perchlorates, where our DFT code's match a calculation with all the electrons."}, "notes": ["A Bader charge is not an oxidation state: in a salt it's usually smaller, and in an alloy it also counts how the atoms share the space.", "Our own script averages the atoms' charges, and gives any maximum of the density on a bond between two like atoms of a non-metal or metalloid to those atoms.", "The remaining notes are on the crystal's structure and ground state.", "The gap in r²SCAN is typically 20 to 30% too narrow, by our tests."], "values": {"mean_charges_e": {"Cs": 0.83, "Ru": 0.2, "In": 1.15, "H": -0.36}, "mean_basin_volumes_Å3": {"Cs": 40.4, "Ru": 17.1, "In": 18.9, "H": 8.7}}, "structure": {"cell": {"a": 4.726, "c": 6.773}, "sites": [["Cs", "1a", 0, 0, 0], ["Ru", "1d", "1/3", "2/3", 0.5], ["In", "1f", "2/3", "1/3", 0.5], ["H", "6l", 0.0839, 0.3759, 0.3407]], "relaxed_in": "r²SCAN", "starting_structure": "a calculated one from the Alexandria database"}, "ground_state": {"method": "r²SCAN", "program": "our DFT code", "energy_above_hull_meV_per_atom": 12, "magnetic_order": "none"}, "notes_on_the_results": {"notes": ["The basins leave out 2% of the cell, where the density is under 0.001 electrons per bohr³."]}, "run_times": {"this_property": ["Our DFT code, r²SCAN single point with Bader charges (9 atoms, 384 k-points): 16 s on 4 vCPUs (Intel Xeon)."]}}